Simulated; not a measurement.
{"formula": "HgZnSe2", "space_group": "P-4m2", "property": "Pockels effect", "method": {"name": "r²SCAN perturbation theory for χ⁽²⁾, the Raman tensors and the Born charges, and r²SCAN+rVV10 finite displacements for the vibrations at Γ, in a clamped cell at 0 K and at low optical frequency", "program": "The DFT code, with our own scripts for combining those by Veithen, Gonze and Ghosez's formula", "known_error": "The error of these figures isn't known, since our tests against measurement counted no such run."}, "notes": ["The values leave out spin–orbit coupling."], "caution": "Some of these results are doubtful; see the notes after them.", "values": {"largest_r_pm_per_V": null, "largest_n3r_pm_per_V": null, "largest_n3r_over_the_permittivity_along_the_field_pm_per_V": null}, "structure": {"cell": {"a": 4.135, "c": 5.965}, "sites": [["Hg", "1a", 0, 0, 0], ["Zn", "1c", 0.5, 0.5, 0.5], ["Se", "2g", 0, 0.5, 0.2772]], "relaxed_in": "r²SCAN+rVV10", "starting_structure": "a calculated one from the Open Quantum Materials Database"}, "ground_state": {"method": "r²SCAN+rVV10", "program": "dft", "energy_above_hull_meV_per_atom": 27, "magnetic_order": "none"}, "notes_on_the_results": {"notes": ["This run failed a check, so its figures are only in these notes, as calculated, and aren't given as values. In r²SCAN+rVV10 the least direct gap is only 0.36 eV, under our limit of 0.7 eV, below which a response of third order depends strongly on the gap, and may not be converged.", "The electrons' response keeps r²SCAN's own gap, which is about 0.4 eV on its k-mesh, though a mesh can miss the band edges. The cell is clamped, as above its acoustic resonances, so the part that a piezoelectric strain adds is left out.", "r in pm/V, with its electrons' and its ions' parts in brackets, and x, y and z along a, b and c: r₅₁ = +13.0 (+4.12, +8.89), r₁₃ = +4.46 (+3.91, +0.55), and symmetry gives the rest.", "The largest coefficient for any polarisation of the light and direction of the field is 13.2 pm/V, for light polarised at θ = 46° from z and φ = 0° from x, and a field at θ = 80° from z and φ = 0° from x. The clamped permittivity along that field is 19.3.", "Of that coefficient, taken as positive, the electrons give +4.41 pm/V and the ions +8.80. The ions' largest part comes from the vibration at 29 cm⁻¹ (+8.65 pm/V, with its kinetic energy 38% on Hg, 32% on Zn and 31% on Se). An assumed error of 0.06 eV/Å² in the force constants could change the largest r by about 1.80 pm/V.", "The electrons' refractive index n at low frequency is 3.050 for light polarised across c and 2.970 along it. A field E changes the refractive index n by −n³rE/2.", "The product n³r reaches 361 pm/V, for about the same light and field as r.", "The ratio of n³r to the clamped permittivity along the field reaches 19.0 pm/V, for light polarised at θ = 49° from z and φ = 0° from x, and a field at θ = 64° from z and φ = 0° from x. There n is 3.014, the clamped permittivity is 18.3, and r is 12.7 pm/V, of which the electrons give +4.64 pm/V and the ions +8.08. The ions' largest part comes from the vibration at 29 cm⁻¹ (+7.84 pm/V, with its kinetic energy 38% on Hg, 32% on Zn and 31% on Se). An assumed error of 0.06 eV/Å² in the force constants could change the r in the largest n³r over the permittivity by about 1.63 pm/V.", "The remaining notes are on the crystal's structure and ground state.", "Another structure of this formula, one from Alexandria in space group I-42d, lies 11 meV per atom below the crystal.", "In r²SCAN+rVV10, a gap as narrow as this crystal's is often half the real one, or less."]}, "run_times": {"this_property": ["r²SCAN DFPT Raman tensors and χ⁽²⁾ with their ground state (4 atoms, 144 k-points, 1,352-point k-mesh for the density and further k-points of its own for the field's response): 5.6 min on 16 vCPUs (Intel Xeon).", "r²SCAN+rVV10 finite-difference Γ-point phonons with their ground state, 2 runs (4 atoms): 26 s (392 k-points) and 57 s (1,372 k-points) on 16 vCPUs (AMD EPYC).", "r²SCAN DFPT permittivity and Born charges with their ground state (4 atoms, 392 k-points, further k-points of its own for the field's response): 52 s on 4 vCPUs (AMD EPYC).", "Together these used 1.9 vCPU-hours."]}}